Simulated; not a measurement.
{"formula": "V2WO8", "space_group": "Cm", "property": "point defect", "of": {"defect": "W vacancy"}, "method": {"name": "r²SCAN supercell at one k-point, searched from several starting structures in PBEsol, corrected for its size, and set against HSE06's band edges", "program": "VASP 6.6.1, with our DFT code for the band edges and the permittivity, and pydefect 0.10.1 for the correction"}, "notes": ["Charges from +4 to −6 were calculated, in a supercell of 99 atoms whose images lie 11.0 Å apart. There, at one mean-value k-point, away from Γ, VASP relaxed 96 defect structures with PBEsol, and then, with r²SCAN, the best at each charge that the defect held. A relaxation stops, often at its first step in the second functional, once it is predicted to gain under 4 meV more in the first or 8 meV in the second, and that gain is counted. One that runs out of steps may have up to 50 meV left. The size correction (after Kumagai and Oba) uses a static permittivity of 6 to 127 by axis.", "Only the nearest neighbours are listed, so longer bonds may be left out.", "The remaining notes are on the crystal's structure and ground state.", "The gap in r²SCAN is typically 20 to 30% too narrow, by our tests."], "caution": "Some of these results are doubtful; see the notes after them.", "structure": {"cell": {"a": 18.967, "b": 3.665, "c": 4.107, "beta": 90.12}, "sites": [["V", "2a", 0, 0, 0], ["V", "2a", 0.3792, 0, 0.2066], ["W", "2a", 0.1899, 0, 0.0252], ["O", "2a", 0.0007, 0, 0.6158], ["O", "2a", 0.0908, 0, 0.0978], ["O", "2a", 0.1898, 0, 0.6052], ["O", "2a", 0.2884, 0, 0.1023], ["O", "2a", 0.3777, 0, 0.5907], ["O", "2a", 0.4806, 0, 0.0955], ["O", "2a", 0.6894, 0, 0.1147], ["O", "2a", 0.8981, 0, 0.112]], "relaxed_in": "r²SCAN", "starting_structure": "a calculated one from the Alexandria database"}, "values": {"stable_charges": null, "transition_levels": null}, "ground_state": {"method": "r²SCAN", "program": "our DFT code", "energy_above_hull_meV_per_atom": 25, "magnetic_order": "none"}, "notes_on_the_results": {"notes": ["The band edges are HSE06's, by our DFT code, 2.7 eV apart. Aligned by the mean electrostatic potential, HSE06's valence-band top lies 0.68 eV below r²SCAN's, and its conduction-band bottom 0.43 eV above r²SCAN's, whose gap is 1.55 eV with the supercell's settings. These values leave out spin–orbit coupling, which hardly changes the ground state's gap. Unless it is said below, a deep level stays put while those edges move, so its depth changes by that edge's shift.", "The defect's levels aren't settled, since at a charge of +4 and 0 a run didn't finish or didn't settle.", "The study goes on without counting those runs of the defect, so none of the numbers below is settled. As the Fermi level rises through the gap, the defect's charge goes from +4 to +3, then +1, then −1, then −2, then −3, then −6. (+4/+3) lies 0.63 eV above the valence-band top and 2.04 eV below the conduction-band bottom. (+3/+1) lies 1.46 eV above the valence-band top and 1.21 eV below the conduction-band bottom. It takes more than one electron at once (negative U), and there the charge +2 lies 0.54 eV higher. (+1/−1) lies 1.72 eV above the valence-band top and 0.94 eV below the conduction-band bottom. It takes more than one electron at once (negative U), and there the charge 0 lies 0.58 eV higher. (−1/−2) lies 1.92 eV above the valence-band top and 0.75 eV below the conduction-band bottom. (−2/−3) lies 2.23 eV above the valence-band top and 0.44 eV below the conduction-band bottom. (−3/−6) lies 2.32 eV above the valence-band top and 0.34 eV below the conduction-band bottom. It takes more than one electron at once (negative U), and there the charge −4 lies 0.47 eV higher and −5 lies 0.58 eV higher.", "At a charge of −6, its 5 nearest O (at first 1.73 to 1.90 Å away) move by up to 0.4 Å outwards. At a charge of −3, with one unpaired electron and 91% of the atoms' spin on two O and one V, one O atom nearby moves 1.5 Å, and then has 1 O at 1.25 Å. At a charge of −2, one O atom nearby moves 2.1 Å, and then has 2 O at 1.42 Å. At a charge of −1, with one unpaired electron and 71% of the atoms' spin on two O, one O atom nearby moves 2.1 Å, into the empty site, and then has 2 O at 1.34 to 1.38 Å. At a charge of +1, with one unpaired electron and 86% of the atoms' spin on four O, one O atom nearby moves 1.6 Å, and then has 1 O at 1.28 Å, while one other O atom moves 1.5 Å, and 4 atoms have between them formed 2 O–O bonds of 1.22 to 1.28 Å.", "Formation energy, not settled: 6.28 eV with the Fermi level in mid-gap (1.65 eV at the valence-band top and 3.77 eV at the conduction-band bottom), under the conditions of growth that favour the defect most, with a chemical potential, counted from the element at 0 K, of −5.95 eV for W, in equilibrium with O₂ gas at 1000 K and 1 bar and solid WO₃ from the Materials Project. Under the conditions that favour it least, it costs 0.91 eV more. These energies put the crystal 25 meV per atom above its competing phases of other formulas, which is within the functional's error, so it is taken as level with them, which narrows the chemical potentials' range or fixes them.", "At a charge of −2 the defect can capture a hole from the valence-band top, which frees 1.92 eV. Its luminescence isn't settled, since its levels aren't, so these numbers are only for information. The atoms then move, by 2.7 amu^½ Å in mass-weighted distance, and give 0.88 eV to phonons, so the emission peaks at 1.04 eV. Of that relaxation, 0.24 eV is the correction for the cell's size, mostly for the ions' polarisation beyond it. The motion and its forces are only those within the cell. By the forces that set off that motion, the phonons' mean energy is 73 meV, and so the Huang–Rhys factor is 12. That makes the band 0.60 eV wide at half its height in the cold, and 0.63 eV at 300 K. The two states' parabolas cross 0.31 eV up, which is the classical barrier to capture without light. Any error in HSE06's gap passes into these energies.", "At a charge of +4, 0, −2 and −4 at least one starting structure didn't settle, or rearranged the whole cell, and is left out. At a charge of −4 or above, the vacancy's holes can bond the anions around it in many ways. So further starting structures brought those anions together, or moved one towards the empty site. The most promising new structures, if any, were also relaxed in r²SCAN, and count where it finds them clearly lower. A still lower one isn't ruled out. At a charge of −6 the correction for the cell's size is 1.5 eV. It takes the charge as a point, and hasn't been tested here at so high a charge, so what rests on that state is less sure than usual."], "on_the_method": {"known_error": "This sort of defect wasn't checked systematically, but donors' levels deeper than 0.1 eV were 0.4 eV from measured ones on average, and anion vacancies' 0.6 eV; formation energies were 0.5 eV off for Schottky and Frenkel pairs, nearly all in halides, and a like calculation of neutral oxygen vacancies was 0.8 eV off."}}, "run_times": {"this_property": ["Our DFT code, r²SCAN single point (11 atoms, 60 k-points): 7 s on 4 vCPUs (AMD EPYC).", "Our DFT code, HSE06 single point with band energies (11 atoms, 64 k-points, bands at 5 k-points): 89 s on 16 vCPUs (AMD EPYC).", "Our DFT code, r²SCAN single point with band energies (11 atoms, 189 k-points, bands at 4 k-points): 16 s on 4 vCPUs (AMD EPYC).", "Our DFT code, r²SCAN DFPT Γ-point phonons, permittivity and Born charges with their ground state (11 atoms, 100 k-points, further k-points of its own for the field's response): 35 s on 16 vCPUs (AMD EPYC).", "Our DFT code, r²SCAN DFPT Γ-point phonons with their ground state (11 atoms, 432 k-points): 59 s on 16 vCPUs (AMD EPYC).", "pydefect, finite-size charge corrections, 102 runs: 2 to 6 s each on 4 vCPUs, summing to 6.5 min.", "Its runs, timed or not, include those on the perfect crystal, and any on an element, but not those behind its hull of competing phases."]}}